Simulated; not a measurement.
{"material": "amorphous SiO₂/largely crystalline HfO₂ with an oxide layer of 50% Ga and 50% Yb", "family": "dipole layers between amorphous silica and largely crystalline hafnia", "design": {"dopant": "Ga", "codopant": "Yb", "share": 50}, "added_cations_1e14_per_cm2": {"Ga": 3.63, "Yb": 3.63}, "method": "Learned potentials made this structure. NEP89 quenched the two films, and PET-MAD relaxed them, and then, with every mass set to 25 u, melted the middle of the stack at 5000 K, held it at 3200 K for 4.5 ps, cooled it to 1400 K in 9 ps and then to 100 K, and relaxed it. r²SCAN in VASP at 420 eV (PAW, Γ point, dipole correction) then relaxed it for up to 12 steps, towards 0.12 eV/Å. Atoms tagged 0 stayed where the potentials put them, and those tagged 2 moved as one body. A threshold shift is the vacuum step of a blank, which is the same stack with a layer of HfO₂, less this stack's. The learned potential is poor for open 4f shells, so it melted Lu in place of Yb, and only the DFT relaxation tells the two apart. There Yb is trivalent, with its 4f electrons held in the core, so their levels are left out of the gap. Our DFT code has no PAW file of Eu, Gd or Yb with 4f in the core, so VASP calculated these cells. The undoped ones are our DFT code's.", "check_against_measurements": "This method missed its check: for six elements, differences between mean shifts were 0.32 V off, where 0.25 was allowed and predicting no change gives 0.44. That supports a large change's direction, and not its size. The other quantities are unchecked. No measured shift was compared for Ga. No measured shift was compared for Yb.", "limits": "There is no silicon channel, gate metal or fixed charge, and the layer was put at the interface by hand. The potentials have no explicit long-range electrostatics. PET-MAD's energies favour large dipoles more than r²SCAN's do, so it probably exaggerates differences between layers. The slab's free faces can set its gap. The melt's height is fixed by an assumed volume for each oxide, which the added thickness mostly repeats.", "note": "This is one small glass. Its step scatters from glass to glass by 0.6 to 1.2 V, depending on the layer, so only the mean of many is a prediction. A state's shares are of its weight inside VASP's PAW spheres, and another division would give other shares.", "zero_of_the_shifts": "The blank only adds HfO₂ to HfO₂, which should shift nothing, yet its vacuum step lies 0.26 ± 0.05 V from that of the stack with no layer, for an unknown cause. So the zero of these shifts is unsure by about that much, and those from the blank were mostly more negative than the measured ones.", "threshold_shift_of_all_cells_V": {"mean": 0.029, "standard_error": 0.077, "cells": 128, "mean_from_the_stack_with_no_layer": 0.294}, "r2SCAN": {"vacuum_step_hafnia_less_silica_eV": -1.77, "slab_gap_eV": 3.86, "highest_filled_state_shares": {"O": 0.89, "Si": 0.0, "Hf": 0.03, "Yb": 0.06, "Ga": 0.02}, "lowest_empty_state_shares": {"O": 0.14, "Si": 0.0, "Hf": 0.86, "Yb": 0.0, "Ga": 0.0}, "threshold_shift_V": 0.27, "largest_force_left_eV_per_angstrom": 0.262, "dopants": {"Ga": {"effective_coordination_number": 4.08, "oxygen_bond_angstrom": 1.879, "share_of_its_oxygens_on_Si": 0.41, "share_of_its_oxygens_on_Hf": 0.53}, "Yb": {"effective_coordination_number": 4.44, "oxygen_bond_angstrom": 2.179, "share_of_its_oxygens_on_Si": 0.47, "share_of_its_oxygens_on_Hf": 0.47}}, "Si_O_Si_bridges": 39, "oxygens_on_one_Si": 18, "O_O_bonds": 0}, "structure_from_the_learned_potentials": {"cell_angstrom": [10.5, 10.5, 29.0], "elements": "O Si O O O O Si O O O Si O O O Si O O Si O Si O Si O O O Si O Si Si O Si Si O O O O Si O O O O O Si O O O O O Si Si Si Si O O O O O O O O Si O O Si Si Si O O Si O Si O O Hf O Hf Hf Hf Hf O Hf O Hf Hf O O Hf O Hf O Hf O Hf O O Hf O O O Hf O Hf O O O O O O O O O O Hf O O O O O O O O O O O Hf Hf Hf O Hf O O Hf O O O O Hf O Hf O Hf O O O O O O O O Yb O Yb O Ga O Ga O Ga O Yb O O Ga Yb", "tags": "01010000100110100100010101110100001000111101111011010101101111101001001111221122122112121211222211111221222112212122211112221221111212111222212111111111111111111111", "positions_angstrom": [[2.121, 7.28, 5.293], [7.053, 8.711, 9.841], [10.264, 1.556, 8.028], [3.035, 1.307, 19.045], [2.691, 8.242, 7.782], [8.355, 8.876, 6.848], [4.831, 10.38, 6.177], [0.05, 10.174, 6.067], [5.324, 1.505, 11.754], [6.27, 8.581, 8.415], [0.687, 0.964, 6.804], [2.52, 1.397, 12.098], [1.337, 2.384, 9.989], [10.127, 7.461, 5.664], [2.94, 9.32, 16.506], [0.096, 8.623, 8.08], [5.405, 4.219, 6.443], [5.956, 5.798, 10.138], [1.073, 3.748, 7.633], [0.381, 2.865, 8.787], [3.674, 9.359, 5.598], [8.331, 3.684, 10.56], [3.021, 3.514, 5.77], [4.079, 10.284, 17.19], [0.8, 4.905, 5.309], [4.156, 4.447, 15.118], [7.983, 3.776, 14.258], [4.323, 0.433, 18.65], [0.868, 6.426, 5.877], [6.579, 7.283, 10.526], [1.425, 3.586, 6.058], [3.498, 0.993, 8.399], [4.831, 1.484, 5.703], [4.603, 10.494, 7.769], [8.635, 8.843, 9.82], [6.742, 6.724, 6.686], [9.913, 8.779, 6.618], [4.023, 2.496, 8.001], [3.58, 0.606, 9.966], [9.815, 7.736, 12.034], [6.573, 10.045, 10.691], [8.944, 4.521, 11.871], [6.857, 8.356, 6.93], [2.281, 5.433, 12.145], [4.078, 9.87, 12.479], [9.603, 3.665, 9.515], [3.79, 7.382, 12.926], [1.055, 6.288, 7.495], [3.798, 5.822, 12.459], [8.452, 5.073, 13.409], [1.317, 7.613, 8.385], [4.298, 8.732, 13.624], [0.813, 2.128, 5.654], [4.508, 4.971, 13.633], [2.126, 0.716, 7.547], [2.674, 5.129, 18.34], [1.462, 2.706, 17.686], [6.137, 9.443, 5.934], [7.141, 4.68, 10.132], [1.057, 7.389, 9.979], [3.897, 0.708, 11.576], [7.702, 2.197, 10.795], [4.484, 5.768, 16.096], [5.452, 5.758, 7.056], [6.853, 0.969, 11.502], [3.242, 7.932, 6.265], [4.287, 6.706, 6.449], [7.746, 0.535, 12.802], [4.372, 2.923, 6.458], [5.309, 5.519, 8.663], [1.092, 1.349, 11.276], [9.882, 9.803, 13.674], [4.377, 3.934, 19.934], [7.915, 5.707, 18.302], [2.596, 3.317, 21.686], [4.346, 4.731, 22.172], [0.662, 5.608, 18.294], [0.844, 0.779, 18.417], [4.345, 9.978, 22.185], [6.1, 5.843, 21.891], [6.165, 8.211, 19.492], [9.594, 3.313, 21.69], [0.845, 4.728, 22.172], [7.783, 0.453, 18.234], [9.989, 5.5, 13.872], [2.595, 0.591, 21.889], [9.591, 8.399, 19.499], [4.344, 8.604, 23.657], [10.052, 9.616, 15.654], [7.842, 3.356, 23.644], [2.597, 8.231, 19.643], [0.775, 1.958, 20.057], [9.596, 2.062, 23.274], [2.595, 8.565, 21.702], [4.342, 3.359, 23.643], [0.847, 9.977, 22.185], [8.256, 8.724, 15.371], [2.918, 8.018, 17.541], [6.615, 9.196, 17.8], [2.456, 3.29, 19.472], [5.238, 3.271, 15.464], [7.848, 4.729, 22.175], [0.845, 6.163, 23.703], [7.878, 9.687, 20.028], [4.346, 0.92, 23.702], [6.093, 3.319, 21.688], [6.093, 8.566, 21.702], [9.606, 6.953, 18.06], [9.494, 4.38, 18.199], [0.846, 0.919, 23.704], [0.848, 3.357, 23.642], [7.392, 1.362, 16.493], [2.596, 7.31, 23.281], [10.15, 1.469, 15.153], [7.851, 6.163, 23.705], [9.595, 0.586, 21.894], [6.098, 0.591, 21.891], [0.961, 9.722, 19.866], [0.538, 5.201, 16.344], [6.733, 3.983, 17.797], [0.348, 7.875, 15.574], [9.597, 5.841, 21.887], [9.594, 8.562, 21.7], [4.346, 6.164, 23.701], [6.213, 3.144, 19.588], [7.844, 9.976, 22.187], [6.096, 2.067, 23.272], [4.265, 7.127, 19.65], [9.55, 2.993, 19.642], [0.792, 4.466, 20.031], [5.667, 1.312, 18.711], [2.596, 2.067, 23.271], [0.948, 7.184, 19.673], [2.594, 5.843, 21.887], [7.865, 7.169, 19.791], [9.575, 1.622, 18.11], [7.064, 3.187, 15.95], [7.846, 0.918, 23.707], [9.597, 7.309, 23.281], [0.846, 8.604, 23.657], [6.098, 7.312, 23.283], [8.064, 5.995, 16.218], [7.841, 8.603, 23.658], [2.727, 3.767, 15.159], [6.035, 6.679, 17.997], [10.444, 2.015, 12.208], [3.37, 9.028, 14.983], [1.526, 10.143, 16.703], [9.562, 9.715, 17.894], [6.567, 7.642, 15.967], [4.772, 5.558, 11.18], [8.092, 8.583, 13.2], [0.678, 10.372, 10.769], [4.137, 6.178, 17.872], [7.593, 6.423, 13.451], [10.298, 8.796, 10.601], [5.833, 8.603, 14.129], [9.5, 1.095, 13.45], [7.767, 4.479, 20.08], [0.355, 5.941, 11.81], [7.819, 1.889, 19.79], [4.375, 9.735, 19.823], [9.845, 6.37, 15.568], [0.901, 3.204, 15.731]]}, "structure_after_r2SCAN": {"cell_angstrom": [10.5, 10.5, 29.0], "elements": "O Si O O O O Si O O O Si O O O Si O O Si O Si O Si O O O Si O Si Si O Si Si O O O O Si O O O O O Si O O O O O Si Si Si Si O O O O O O O O Si O O Si Si Si O O Si O Si O O Hf O Hf Hf Hf Hf O Hf O Hf Hf O O Hf O Hf O Hf O Hf O O Hf O O O Hf O Hf O O O O O O O O O O Hf O O O O O O O O O O O Hf Hf Hf O Hf O O Hf O O O O Hf O Hf O Hf O O O O O O O O Yb O Yb O Ga O Ga O Ga O Yb O O Ga Yb", "tags": "01010000100110100100010101110100001000111101111011010101101111101001001111221122122112121211222211111221222112212122211112221221111212111222212111111111111111111111", "positions_angstrom": [[2.121, 7.28, 5.293], [7.01, 8.739, 9.862], [10.264, 1.556, 8.028], [3.355, 0.813, 18.704], [2.691, 8.242, 7.782], [8.355, 8.876, 6.848], [4.831, 10.38, 6.177], [0.05, 10.174, 6.067], [5.207, 1.517, 11.716], [6.27, 8.581, 8.415], [0.687, 0.964, 6.804], [2.465, 1.234, 12.106], [1.348, 2.328, 9.964], [10.127, 7.461, 5.664], [3.037, 9.07, 16.142], [0.096, 8.623, 8.08], [5.405, 4.219, 6.443], [6.011, 5.788, 10.101], [1.073, 3.748, 7.633], [0.381, 2.865, 8.787], [3.674, 9.359, 5.598], [8.299, 3.661, 10.451], [3.021, 3.514, 5.77], [4.318, 9.882, 16.791], [0.8, 4.905, 5.309], [4.351, 3.891, 14.895], [8.334, 3.378, 14.216], [4.623, -0.098, 18.285], [0.868, 6.426, 5.877], [6.492, 7.318, 10.578], [1.425, 3.586, 6.058], [3.498, 0.993, 8.399], [4.831, 1.484, 5.703], [4.603, 10.494, 7.769], [8.594, 8.779, 9.991], [6.742, 6.724, 6.686], [9.913, 8.779, 6.618], [4.023, 2.496, 8.001], [3.525, 0.558, 9.943], [9.809, 7.366, 11.898], [6.565, 10.105, 10.67], [8.905, 4.305, 11.825], [6.857, 8.356, 6.93], [2.325, 5.107, 11.908], [4.146, 9.697, 12.292], [9.648, 3.697, 9.505], [3.774, 7.141, 12.583], [1.055, 6.288, 7.495], [3.816, 5.544, 12.294], [8.594, 4.756, 13.398], [1.317, 7.613, 8.385], [4.366, 8.442, 13.314], [0.813, 2.128, 5.654], [4.468, 4.754, 13.54], [2.126, 0.716, 7.547], [2.946, 4.555, 18.06], [1.665, 2.248, 17.425], [6.137, 9.443, 5.934], [7.316, 4.83, 9.955], [1.095, 7.321, 9.964], [3.857, 0.609, 11.543], [7.554, 2.226, 10.585], [4.792, 5.02, 16.033], [5.452, 5.758, 7.056], [6.751, 1.06, 11.452], [3.242, 7.932, 6.265], [4.287, 6.706, 6.449], [7.568, 0.853, 12.833], [4.372, 2.923, 6.458], [5.309, 5.519, 8.663], [1.082, 1.242, 11.208], [9.614, 9.607, 13.268], [4.78, 3.572, 19.4], [8.31, 5.177, 17.886], [2.919, 2.774, 21.281], [4.67, 4.188, 21.767], [1.012, 5.08, 17.949], [1.125, 0.242, 18.088], [4.669, 9.436, 21.78], [6.424, 5.3, 21.487], [6.485, 7.607, 19.129], [9.918, 2.771, 21.285], [1.169, 4.186, 21.767], [8.055, -0.148, 17.958], [10.136, 5.263, 13.658], [2.919, 0.048, 21.484], [9.932, 7.848, 19.118], [4.668, 8.062, 23.252], [10.0, 9.349, 15.268], [8.165, 2.813, 23.24], [2.89, 7.682, 19.231], [1.092, 1.417, 19.73], [9.92, 1.52, 22.869], [2.919, 8.022, 21.297], [4.666, 2.816, 23.238], [1.17, 9.434, 21.78], [8.325, 8.26, 15.023], [2.821, 7.888, 17.256], [6.812, 8.681, 17.557], [2.73, 2.734, 19.116], [5.512, 2.721, 14.965], [8.171, 4.186, 21.77], [1.169, 5.62, 23.298], [8.213, 9.124, 19.683], [4.67, 0.377, 23.297], [6.416, 2.776, 21.283], [6.417, 8.024, 21.297], [9.998, 6.43, 17.669], [9.865, 3.825, 17.76], [1.17, 0.376, 23.299], [1.172, 2.815, 23.238], [7.702, 0.581, 16.135], [2.92, 6.767, 22.876], [10.22, 1.079, 14.917], [8.175, 5.62, 23.3], [9.919, 0.043, 21.489], [6.422, 0.049, 21.486], [1.234, 9.182, 19.508], [0.965, 4.856, 15.972], [7.131, 3.328, 17.35], [0.528, 7.738, 15.131], [9.921, 5.298, 21.482], [9.918, 8.02, 21.296], [4.669, 5.622, 23.296], [6.607, 2.584, 19.194], [8.168, 9.434, 21.782], [6.42, 1.524, 22.868], [4.565, 6.576, 19.232], [9.898, 2.462, 19.246], [1.068, 3.912, 19.678], [5.975, 0.784, 18.38], [2.92, 1.525, 22.866], [1.257, 6.617, 19.361], [2.918, 5.301, 21.482], [8.247, 6.623, 19.383], [9.86, 1.039, 17.795], [7.277, 2.392, 15.574], [8.17, 0.375, 23.302], [9.921, 6.767, 22.876], [1.17, 8.062, 23.252], [6.421, 6.769, 22.878], [8.456, 5.613, 15.906], [8.165, 8.06, 23.254], [2.967, 3.118, 14.957], [6.428, 6.023, 17.706], [10.4, 1.917, 12.075], [3.457, 8.671, 14.66], [1.698, 10.011, 16.23], [9.793, 9.14, 17.512], [6.76, 6.893, 15.463], [4.927, 5.267, 11.137], [8.037, 8.161, 12.884], [0.692, 10.26, 10.693], [4.684, 5.173, 17.886], [7.551, 5.994, 13.481], [10.333, 8.665, 10.676], [5.902, 8.184, 13.778], [9.396, 0.96, 13.246], [8.112, 3.936, 19.667], [0.397, 5.64, 11.59], [8.15, 1.346, 19.46], [4.652, 9.195, 19.446], [10.253, 6.12, 15.351], [1.069, 2.748, 15.466]]}, "run_times": ["melt and quench of 2 cells with the learned potential PET-MAD, 64 runs (164 atoms): 2,583 to 5,877 s each on 4 vCPUs (AMD EPYC, Intel Xeon).", "r²SCAN relaxation in VASP, 128 runs (164 atoms): 961 to 6,635 s each on 16 vCPUs (AMD EPYC, Intel Xeon).", "HSE06 single point in VASP, 4 runs (164 atoms): 1,147 to 1,885 s each on 16 vCPUs (AMD EPYC, Intel Xeon)."]}